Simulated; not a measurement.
{"formula": "Y3Ni2Ga9", "space_group": "Immm", "property": "electric field gradients and quadrupole couplings", "method": {"name": "r²SCAN", "program": "our DFT code", "known_error": "In our tests on 74 crystals, 83 quadrupole couplings of various elements lay typically 10% from the measured ones, and within 25% four times in five, though small ones can be far off."}, "notes": ["The gradients are for atoms at rest. Vzz is the tensor's principal value of largest size. A coupling is the size of eQVzz/h, for the isotope's tabulated quadrupole moment Q (Stone, IAEA, INDC(NDS)-0833, 2021). A site's number counts its element's sites in the structure's order.", "The gradient at Ni is less sure than the known error says. In our repeats of gradients over 0.3 × 10²¹ V/m² that passed our other checks, our DFT code's and VASP's sizes differed by over a quarter at 17 of 48 sites of Ni and 12 of 44 of Ir, against 4% of all others."], "caution": "Some of these results are doubtful; see the notes after them.", "structure": {"cell": {"a": 4.128, "b": 9.762, "c": 12.067}, "sites": [["Y", "2a", 0, 0, 0], ["Y", "4i", 0, 0, 0.3194], ["Ni", "4h", 0, 0.2222, 0.5], ["Ga", "2d", 0.5, 0, 0.5], ["Ga", "8l", 0, 0.2799, 0.1237], ["Ga", "8l", 0, 0.3691, 0.3381]], "relaxed_in": "r²SCAN", "starting_structure": "a calculated one from the Alexandria database"}, "values": {"sites": {"Y1": {"Vzz_1e21_V_per_m2": -0.96, "asymmetry": 0.61}, "Y2": {"Vzz_1e21_V_per_m2": 3.48, "asymmetry": 0.91}, "Ni": {"Vzz_1e21_V_per_m2": 1.03, "asymmetry": 0.78, "isotope": "61Ni", "quadrupole_coupling_size_MHz": 4.02, "highest_NQR_line_MHz": 2.2}, "Ga1": {"Vzz_1e21_V_per_m2": -5.03, "asymmetry": 0.87, "Vzz_axis": "along c", "isotope": "69Ga", "quadrupole_coupling_size_MHz": 20.8, "highest_NQR_line_MHz": 11.6}, "Ga2": {"Vzz_1e21_V_per_m2": 5.48, "asymmetry": 0.29, "Vzz_axis": "at 58° to its shortest bond (to Ni)", "isotope": "69Ga", "quadrupole_coupling_size_MHz": 22.7, "highest_NQR_line_MHz": 11.5}, "Ga3": {"Vzz_1e21_V_per_m2": 4.23, "asymmetry": 0.92, "Vzz_axis": "at 79° to its shortest bond (to Ni)", "isotope": "69Ga", "quadrupole_coupling_size_MHz": 17.5, "highest_NQR_line_MHz": 9.92}}}, "ground_state": {"method": "r²SCAN", "program": "our DFT code", "energy_above_hull_meV_per_atom": 30, "magnetic_order": "none"}, "notes_on_the_results": {"notes": ["By Löwdin's projections, Ga1's p orbital along the axis of Vzz holds 0.78 electrons, and the two across it 0.77 each on average; Ga2's p orbital along the axis of Vzz holds 0.67 electrons, and the two across it 0.81 each on average; Ga3's p orbital along the axis of Vzz holds 0.72 electrons, and the two across it 0.81 each on average. These counts move charge from anions to cations, so they compare only between sites with like neighbours, and to about 0.03 electron. In our tests an imbalance of under 0.2 electron followed the gradient poorly.", "At Y1, Y2 and Ni, a coarser mesh of k-points may change the gradient by up to a quarter, or by 0.04 × 10²¹ V/m² where it is small.", "Where the asymmetry is near 1, Vzz's sign and axis say little."]}, "run_times": {"this_property": ["Our DFT code, r²SCAN single point with electric field gradients, 2 runs (14 atoms): 14 s (375 k-points) and 19 s (768 k-points) on 16 vCPUs (AMD EPYC).", "Our DFT code, r²SCAN single point (14 atoms, 375 k-points): 18 s on 16 vCPUs (AMD EPYC).", "Together these used 14 vCPU-minutes."]}}